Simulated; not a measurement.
{"formula": "CuScSnS3", "space_group": "P2_1/m", "property": "electric field gradients and quadrupole couplings", "method": {"name": "r²SCAN", "program": "dft", "known_error": "In our tests on 74 crystals, 83 quadrupole couplings of various elements lay typically 10% from the measured ones, and within 25% four times in five, though small ones can be far off."}, "notes": ["The gradients are for atoms at rest. Vzz is the tensor's principal value of largest size. A coupling is the size of eQVzz/h, for the isotope's tabulated quadrupole moment Q (Stone, IAEA, INDC(NDS)-0833, 2021). A site's number counts its element's sites in the structure's order.", "Spin–orbit coupling is left out, which can move the gradients at and beside Sn. In our tests it moved some heavy elements' by next to nothing, and Bi's in Bi₂Se₃ by over half.", "The remaining notes are on the crystal's structure and ground state.", "r²SCAN puts Cu's and Ag's filled d levels too high, so such a compound's gap is typically 0.6 to 1.1 eV too narrow, and can close."], "caution": "The crystal's structure or ground state is in some doubt; see the notes after the results.", "values": {"sites": {"Cu": {"Vzz_1e21_V_per_m2": 2.33, "asymmetry": 0.4, "Vzz_axis": "at 15° to its shortest bond (to S)", "isotope": "63Cu", "quadrupole_coupling_size_MHz": 12.4, "highest_NQR_line_MHz": 6.35}, "Sc": {"Vzz_1e21_V_per_m2": -1.68, "asymmetry": 0.47, "isotope": "45Sc", "quadrupole_coupling_size_MHz": 8.94, "highest_NQR_line_MHz": 1.87}, "Sn": {"Vzz_1e21_V_per_m2": 3.18, "asymmetry": 0.08}, "S1": {"Vzz_1e21_V_per_m2": 3.68, "asymmetry": 0.31, "isotope": "33S", "quadrupole_coupling_size_MHz": 6.17, "highest_NQR_line_MHz": 3.13}, "S2": {"Vzz_1e21_V_per_m2": -4.82, "asymmetry": 0.21, "isotope": "33S", "quadrupole_coupling_size_MHz": 8.08, "highest_NQR_line_MHz": 4.07}, "S3": {"Vzz_1e21_V_per_m2": -2.86, "asymmetry": 0.02, "isotope": "33S", "quadrupole_coupling_size_MHz": 4.81, "highest_NQR_line_MHz": 2.4}}}, "structure": {"cell": {"a": 7.917, "b": 3.778, "c": 8.392, "beta": 104.85}, "sites": [["Cu", "2e", 0.085, 0.25, 0.0871], ["Sc", "2e", 0.6774, 0.25, 0.6667], ["Sn", "2e", 0.2023, 0.25, 0.7315], ["S", "2e", 0.1109, 0.25, 0.3688], ["S", "2e", 0.5574, 0.25, 0.3434], ["S", "2e", 0.7715, 0.25, 0.9791]], "relaxed_in": "r²SCAN", "starting_structure": "a calculated one from the Open Quantum Materials Database"}, "ground_state": {"method": "r²SCAN", "program": "dft", "energy_above_hull_meV_per_atom": 62, "magnetic_order": "none"}, "notes_on_the_results": {"notes": ["By Löwdin's projections, Cu's d orbitals hold 9.77 electrons, and dxy + dx²−y² − (dxz + dyz)/2 − dz² is +0.02, with z along the axis of Vzz. These counts move charge from anions to cations, so they compare only between sites with like neighbours, and to about 0.03 electron. A positive imbalance makes Vzz more positive, but uneven p orbitals, which aren't counted, often outweigh it.", "The remaining notes are on the crystal's structure and ground state.", "The crystal's relaxation moved far from the starting structure."]}, "run_times": {"this_property": ["r²SCAN single point with electric field gradients (12 atoms, 160 k-points): 19 s on 4 vCPUs (Intel Xeon).", "r²SCAN single point (12 atoms, 160 k-points): 18 s on 4 vCPUs (AMD EPYC).", "Together these used 2.5 vCPU-minutes."]}}